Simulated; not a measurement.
{"formula": "GdYb2VO6", "space_group": "C2/m", "property": "orbital make-up of the electronic states", "method": {"name": "r²SCAN+U (U = 1 eV on V), with Löwdin's projections of the states", "program": "our DFT code", "known_error": "In our tests on eleven compounds of Cr to Ni, VASP's U, which acts on other orbitals than our DFT code's, gave the d states 1 to 9 points more of the valence edge, in one made the lowest empty state another band's, and moved the d states' centre up by up to 0.4 eV and the anion's p down by up to 0.6 in the five where those were compared, while another choice of orbitals often changes a share by 10 to 60% of itself."}, "notes": ["Our DFT code projects the states on free atoms' orbitals, made orthogonal by Löwdin's method, and our own script averages over energy, so counts and shares are approximate.", "A shell's centre is the mean energy of the middle 80% of its filled states, over all its element's atoms, and its marks are the means around their 10% and 90% points. Its count includes its share of the bonds, so a formally empty shell has one too.", "What a shell has below the lowest energy that is counted, as in the 2s bands of N, O and F, is left out, so its count can be short.", "r²SCAN puts Gd's filled 4f states about 3 eV too high, and its empty ones too low.", "Energies are from the Fermi level, and states are counted down to −12 eV. A shell may have gaps between its marks, so its centre is a mean and needn't be a level. Weight in a distant band can pull a mark far out, and the centre too.", "The U lowers the filled states of the shell that it acts on and raises the empty ones, so these figures depend on its size.", "Densities of states are of both spins, and are converged to about 5%, except beside narrow peaks and in dips. Those at the Fermi level are averaged over about 0.1 eV, so beside a steep edge they take in its tail.", "Most metals' empty p shells aren't projected on, so their neighbours' counts and shares take in part of that weight.", "The d shells of Gd and Yb are wide enough to take in part of the neighbours' states, so their weight in the filled states and at the Fermi level can be too high.", "These states are calculated without spin–orbit coupling, which would split Gd 4f and Yb 4f.", "The remaining notes are on the crystal's structure and ground state.", "r²SCAN binds trivalent Yb too weakly, by about 0.6 eV for each Yb atom beyond its usual error, and divalent YbCl₂ by 0.4, in our tests against measurement. It also puts Yb's filled 4f levels too high, which narrows the gap of a compound of divalent Yb or closes it.", "r²SCAN+U can choose the wrong magnetic order, or give one to a crystal that really has none."], "caution": "The crystal's structure or ground state is in some doubt; see the notes after the results.", "values": {"filled_shells": {"Gd 5d": {"electrons_per_atom": 1.3, "centre_eV": -5.01, "lower_mark_eV": -6.3, "upper_mark_eV": -3.0}, "Gd 4f": {"electrons_per_atom": 7.1, "centre_eV": -4.1, "lower_mark_eV": -4.7, "upper_mark_eV": -3.3}, "Yb 5d": {"electrons_per_atom": 1.0, "centre_eV": -4.87, "lower_mark_eV": -6.2, "upper_mark_eV": -3.0}, "Yb 4f": {"electrons_per_atom": 13.4, "centre_eV": -1.13, "lower_mark_eV": -1.6, "upper_mark_eV": -0.6}, "V 3d": {"electrons_per_atom": 2.9, "centre_eV": -4.33, "lower_mark_eV": -6.2, "upper_mark_eV": -1.0}, "O 2p": {"electrons_per_atom": 4.9, "centre_eV": -4.41, "lower_mark_eV": -6.0, "upper_mark_eV": -2.8}}, "states_at_the_fermi_level_per_eV_per_atom": 1.05, "mean_states_per_eV_per_atom_in_ranges_from_the_fermi_level": {"−1.5 to 0 eV": 1.73, "−0.3 to 0 eV": 0.33, "0 to 0.3 eV": 0.43, "0 to 1.5 eV": 0.32}, "shares_at_the_fermi_level_percent": {"Yb 4f": 92, "V 3d": 4, "O 2p": 2, "Yb 5d": 1, "Gd 5d": 1}, "states_at_the_fermi_level_per_eV_per_atom_of_its_element": {"Gd 5d": 0.057, "Gd 4f": 0.004, "Yb 5d": 0.048, "Yb 4f": 4.81, "V 3d": 0.46, "O 2p": 0.035}}, "structure": {"cell": {"a": 9.592, "b": 5.685, "c": 5.606, "beta": 123.25}, "sites": [["Gd", "2a", 0, 0, 0], ["Yb", "4i", 0.2465, 0, 0.7084], ["V", "2d", 0, 0.5, 0.5], ["O", "4i", 0.2805, 0, 0.1472], ["O", "8j", 0.0781, 0.2613, 0.3477]], "relaxed_in": "r²SCAN+U (U = 1 eV on V)", "starting_structure": "a calculated one from the Alexandria database"}, "ground_state": {"method": "r²SCAN+U", "program": "our DFT code", "energy_above_hull_meV_per_atom": 158, "magnetic_order": "ferrimagnetic", "kind_of_order_is_decided_in_this_method": false}, "notes_on_the_results": {"notes": ["Within 1.5 eV of the Fermi level the density of states, per eV and atom and averaged over about 0.1 eV, is highest (7.56) at −1.25 eV. It stays above half of that from −1.38 to −1.12 eV. Unaveraged, it is under 0.002, as in a gap or a very light band, from about +0.67 to +1.02 eV.", "The remaining notes are on the crystal's structure and ground state.", "The magnetic order is undecided, since the lowest states are too close to rank with confidence.", "Against the structure on which the magnetic orders were first compared, the lowest one's relaxation strains the crystal by up to 1.8% and shifts atoms by up to 0.06 Å.", "The electrons with a U may settle in several states, and this is the lowest that a search found in this cell.", "The crystal comes out as a metal with its U, which suits insulators: a U favours moments, and an order of charges or orbitals that would open a gap can be missed."]}, "run_times": {"this_property": ["Our DFT code, r²SCAN+U single point with density of states (10 atoms, 8×8×8 k-mesh, 14×14×14 k-mesh for the density of states, spin-polarised): 6.7 min on 16 vCPUs (Intel Xeon)."]}}